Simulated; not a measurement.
{"material": "amorphous SiO₂/largely crystalline HfO₂ with an oxide layer of Y, at 10.9×10¹⁴ cations/cm²", "family": "thinner and thicker dipole layers between amorphous silica and largely crystalline hafnia", "design": {"dopant": "Y", "codopant": null, "share": 50, "cations": 12}, "added_cations_1e14_per_cm2": {"Y": 10.88}, "method": "Learned potentials made this structure. NEP89 quenched the two films, and PET-MAD relaxed them, and then, with every mass set to 25 u, melted the middle of the stack at 5000 K, held it at 3200 K for 4.5 ps, cooled it to 1400 K in 9 ps and then to 100 K, and relaxed it. r²SCAN at 500 eV (PAW, Γ point, dipole correction) then relaxed it for up to 12 steps, towards 0.12 eV/Å. Atoms tagged 0 stayed where the potentials put them, and those tagged 2 moved as one body. The undoped stacks' and crystalline oxides' values were calculated beforehand in the DFT code, with the same PAW files. A threshold shift is the vacuum step of a blank, which is the same stack with a layer of HfO₂, less this stack's. The blank's layer has as many cations as this one. What HSE06 adds to the blank is taken from a blank with eight. No cell was tested for whether bonds still join the silica to the hafnia.", "check_against_measurements": "At this dose the method failed its check. With La, Al and Y, mean shifts from the blank were 0.37 V off, where predicting no shift gives 0.29, though the three came out in the measured order. From the stack with no layer, which wasn't the check's zero, they were 0.20 V off. The measured values were interpolated or scaled from other doses, and the other elements and quantities are unchecked at this one. Measured with Y alone, in other stacks: −0.14 V for 0.1 nm of its oxide, and −0.22 V for 0.7 nm (Zheng et al., IEEE Transactions on Electron Devices, 2022).", "limits": "There is no silicon channel, gate metal or fixed charge, and the layer was put at the interface by hand. The potentials have no explicit long-range electrostatics. PET-MAD's energies favour large dipoles more than r²SCAN's do, so it probably exaggerates differences between layers. The slab's free faces can set its gap. The melt's height is fixed by an assumed volume for each oxide, which the added thickness mostly repeats.", "note": "This is one small glass. Its step scatters from glass to glass by 0.6 to 1.2 V, depending on the layer, so only the mean of many is a prediction. A state's shares are as the DFT code divides it among the atoms, and another division would give other shares.", "zero_of_the_shifts": "The blank only adds HfO₂ to HfO₂, which should shift nothing, yet its vacuum step lies 0.41 ± 0.05 V from that of the stack with no layer, for an unknown cause. So the zero of these shifts is unsure by about that much, and those from the blank were mostly more negative than the measured ones.", "threshold_shift_of_all_cells_V": {"mean": -0.667, "standard_error": 0.079, "cells": 128, "mean_from_the_stack_with_no_layer": -0.257}, "r2SCAN": {"vacuum_step_hafnia_less_silica_eV": -1.564, "slab_gap_eV": 4.019, "highest_filled_state_shares": {"Si": 0.04, "O": 0.95, "Hf": 0.0, "Y": 0.01}, "lowest_empty_state_shares": {"Si": 0.01, "O": 0.57, "Hf": 0.04, "Y": 0.38}, "threshold_shift_V": -0.429, "largest_force_left_eV_per_angstrom": 0.325, "dopants": {"Y": {"effective_coordination_number": 5.38, "oxygen_bond_angstrom": 2.276, "share_of_its_oxygens_on_Si": 0.45, "share_of_its_oxygens_on_Hf": 0.45}}, "Si_O_Si_bridges": 40, "oxygens_on_one_Si": 16, "O_O_bonds": 0}, "structure_from_the_learned_potentials": {"cell_angstrom": [10.5, 10.5, 31.0], "elements": "Si Si Si O O Si O Si O O O O O Si O Si O Si O O O Si O O Si O O O O O Si Si Si O Si Si O Si O O O O Si O Si O O O O O Si Si O O O Si Si O O O Si O O Si O O O O O O O O O O Hf O Hf Hf Hf O O Hf O O O O O O Hf Hf O Hf Hf O O Hf Hf O O Hf Hf Hf O O O Hf O Hf O Hf Hf O O O O O Hf O O Hf O O O O O O O O O O Hf O O O O O Hf O O Hf O O O Hf O O Y Y O Y O O Y O O Y O Y Y O Y O O O Y Y O O Y O O O Y O", "tags": "011111111000010101011101111100100011001111100111110000000001000010010111211122221121122112212122121221212111221211121122111121211211222121222221111111111111111111111111111111", "positions_angstrom": [[6.223, 4.49, 6.731], [5.968, 4.294, 9.79], [8.383, 2.677, 10.72], [5.304, 2.349, 12.717], [8.858, 7.68, 13.059], [0.597, 5.696, 11.068], [0.883, 5.04, 9.619], [9.77, 9.031, 13.031], [9.559, 5.726, 11.549], [4.187, 0.811, 6.081], [7.568, 8.087, 6.182], [6.368, 3.982, 8.259], [7.666, 4.291, 5.983], [1.026, 3.766, 15.616], [9.73, 7.758, 7.664], [4.28, 2.398, 11.471], [4.166, 2.169, 8.275], [5.913, 5.501, 16.992], [9.373, 4.705, 7.918], [4.681, 5.706, 18.095], [2.759, 2.679, 11.995], [4.023, 8.72, 12.01], [4.89, 8.663, 6.536], [0.52, 8.656, 14.07], [8.216, 6.413, 12.238], [5.504, 5.822, 9.892], [7.398, 7.131, 11.023], [6.965, 10.26, 11.029], [3.679, 10.112, 8.374], [10.27, 10.38, 7.391], [7.447, 0.115, 9.558], [9.988, 9.17, 8.405], [6.169, 7.696, 6.991], [6.127, 0.39, 8.556], [6.094, 7.301, 10.097], [2.311, 3.8, 13.066], [9.416, 6.224, 5.634], [9.2, 7.764, 6.129], [9.81, 3.292, 10.28], [1.455, 5.036, 12.328], [3.575, 7.523, 13.043], [10.486, 9.352, 11.562], [1.242, 8.78, 10.673], [8.571, 9.499, 9.082], [10.389, 3.931, 8.93], [6.042, 3.918, 16.602], [8.149, 1.579, 9.558], [7.272, 3.871, 10.642], [1.242, 7.182, 11.036], [0.987, 5.394, 15.503], [9.216, 4.729, 6.288], [3.746, 9.859, 6.754], [6.428, 7.874, 8.615], [5.076, 3.48, 6.126], [2.205, 9.547, 6.214], [0.645, 10.102, 6.058], [0.906, 2.618, 6.388], [0.977, 9.071, 9.025], [0.717, 1.18, 5.586], [4.689, 3.564, 10.446], [3.995, 2.358, 6.655], [5.842, 6.102, 6.693], [2.51, 2.918, 6.263], [4.596, 0.791, 9.037], [4.336, 1.004, 10.617], [0.59, 2.769, 8.008], [10.373, 3.712, 5.712], [2.656, 9.311, 11.281], [10.183, 8.895, 5.363], [3.486, 4.495, 13.892], [7.357, 6.144, 17.536], [2.106, 3.016, 16.554], [9.803, 4.7, 23.815], [8.071, 0.871, 21.99], [7.89, 4.746, 19.991], [2.68, 7.974, 15.932], [1.054, 0.565, 24.108], [6.303, 8.473, 25.205], [2.799, 3.226, 25.207], [6.303, 9.947, 23.816], [6.086, 3.52, 19.777], [9.901, 2.181, 21.599], [6.302, 1.974, 23.622], [10.059, 0.671, 15.902], [4.561, 8.587, 21.489], [4.551, 1.93, 25.58], [1.053, 1.935, 25.58], [4.569, 0.915, 21.923], [6.269, 2.251, 21.539], [9.802, 3.228, 25.208], [2.804, 9.95, 23.822], [9.776, 7.361, 21.434], [6.3, 3.225, 25.207], [9.684, 5.76, 19.83], [1.053, 7.183, 25.581], [9.806, 8.478, 25.209], [2.812, 7.52, 21.505], [2.803, 1.977, 23.622], [6.318, 6.049, 20.135], [4.552, 0.563, 24.107], [4.55, 5.811, 24.101], [8.099, 10.155, 20.267], [6.306, 7.223, 23.618], [4.539, 6.102, 21.985], [8.049, 1.93, 25.578], [1.008, 10.037, 20.17], [8.187, 3.352, 21.403], [2.846, 2.281, 21.578], [8.054, 7.18, 25.574], [1.052, 5.816, 24.104], [6.362, 7.537, 21.487], [1.049, 4.377, 25.634], [1.041, 3.386, 21.597], [1.014, 0.797, 21.984], [3.03, 3.526, 19.743], [4.551, 4.371, 25.628], [2.5, 2.045, 18.269], [1.208, 0.348, 18.077], [9.809, 1.979, 23.624], [2.803, 8.475, 25.207], [1.158, 5.8, 18.172], [7.244, 2.178, 14.675], [9.829, 0.91, 20.042], [6.565, 8.815, 19.634], [8.051, 4.372, 25.63], [0.669, 3.092, 18.964], [9.805, 9.95, 23.82], [8.116, 6.094, 21.927], [9.983, 3.456, 16.096], [6.302, 4.697, 23.815], [1.157, 4.81, 19.978], [8.043, 0.275, 18.152], [4.554, 7.178, 25.574], [2.801, 7.227, 23.62], [9.813, 7.229, 23.621], [9.777, 8.827, 19.846], [8.051, 5.812, 24.103], [0.988, 6.076, 21.826], [2.8, 4.699, 23.819], [8.052, 0.561, 24.107], [4.555, 9.62, 25.632], [8.051, 9.622, 25.633], [1.055, 9.625, 25.637], [4.602, 4.894, 20.294], [7.35, 5.428, 13.172], [1.082, 8.609, 21.648], [2.874, 7.001, 17.96], [9.78, 1.776, 17.808], [2.652, 8.706, 19.53], [6.431, 2.138, 17.95], [6.086, 9.172, 16.206], [1.14, 3.129, 14.07], [9.333, 1.915, 14.264], [4.553, 3.447, 21.797], [8.43, 2.107, 12.205], [4.576, 10.188, 19.943], [6.418, 0.962, 20.028], [1.818, 6.815, 14.031], [0.562, 9.366, 16.226], [5.486, 6.192, 15.575], [4.78, 8.176, 14.945], [2.881, 6.07, 20.065], [8.076, 8.637, 21.724], [2.653, 0.912, 20.108], [5.963, 4.012, 14.212], [6.714, 0.57, 12.958], [4.943, 8.185, 10.798], [4.881, 9.636, 13.077], [7.572, 8.591, 17.504], [9.629, 7.864, 16.849], [8.876, 10.275, 13.527], [8.368, 3.509, 18.454], [9.699, 5.674, 17.208], [4.373, 1.335, 18.106]]}, "structure_after_r2SCAN": {"cell_angstrom": [10.5, 10.5, 31.0], "elements": "Si Si Si O O Si O Si O O O O O Si O Si O Si O O O Si O O Si O O O O O Si Si Si O Si Si O Si O O O O Si O Si O O O O O Si Si O O O Si Si O O O Si O O Si O O O O O O O O O O Hf O Hf Hf Hf O O Hf O O O O O O Hf Hf O Hf Hf O O Hf Hf O O Hf Hf Hf O O O Hf O Hf O Hf Hf O O O O O Hf O O Hf O O O O O O O O O O Hf O O O O O Hf O O Hf O O O Hf O O Y Y O Y O O Y O O Y O Y Y O Y O O O Y Y O O Y O O O Y O", "tags": "011111111000010101011101111100100011001111100111110000000001000010010111211122221121122112212122121221212111221211121122111121211211222121222221111111111111111111111111111111", "positions_angstrom": [[6.223, 4.49, 6.731], [6.019, 4.337, 9.782], [8.377, 2.728, 10.706], [5.379, 2.288, 12.733], [8.951, 7.779, 12.984], [0.656, 5.751, 10.987], [0.888, 5.088, 9.546], [9.823, 9.16, 12.914], [9.641, 5.777, 11.526], [4.187, 0.811, 6.081], [7.568, 8.087, 6.182], [6.368, 3.982, 8.259], [7.666, 4.291, 5.983], [1.151, 3.956, 15.326], [9.73, 7.758, 7.664], [4.384, 2.334, 11.464], [4.166, 2.169, 8.275], [6.072, 5.776, 16.601], [9.373, 4.705, 7.918], [4.891, 5.848, 17.754], [2.838, 2.655, 11.865], [4.043, 8.863, 11.839], [4.89, 8.663, 6.536], [0.655, 8.825, 13.824], [8.308, 6.499, 12.183], [5.491, 5.843, 9.947], [7.419, 7.171, 11.007], [7.023, 10.273, 11.087], [3.679, 10.112, 8.374], [10.27, 10.38, 7.391], [7.443, 0.12, 9.591], [9.988, 9.17, 8.405], [6.169, 7.696, 6.991], [6.127, 0.39, 8.556], [6.108, 7.324, 10.085], [2.474, 3.859, 12.867], [9.416, 6.224, 5.634], [9.2, 7.764, 6.129], [9.848, 3.286, 10.297], [1.631, 5.103, 12.15], [3.72, 7.62, 12.871], [10.448, 9.48, 11.424], [1.227, 8.861, 10.632], [8.571, 9.499, 9.082], [10.389, 3.931, 8.93], [6.163, 4.209, 16.154], [8.112, 1.613, 9.578], [7.364, 4.004, 10.605], [1.243, 7.272, 11.088], [1.197, 5.569, 15.156], [9.216, 4.729, 6.288], [3.746, 9.859, 6.754], [6.428, 7.874, 8.615], [5.076, 3.48, 6.126], [2.205, 9.547, 6.214], [0.645, 10.102, 6.058], [0.906, 2.618, 6.388], [0.977, 9.071, 9.025], [0.717, 1.18, 5.586], [4.828, 3.509, 10.465], [3.995, 2.358, 6.655], [5.842, 6.102, 6.693], [2.51, 2.918, 6.263], [4.596, 0.791, 9.037], [4.382, 0.953, 10.617], [0.59, 2.769, 8.008], [10.373, 3.712, 5.712], [2.634, 9.403, 11.2], [10.183, 8.895, 5.363], [3.72, 4.493, 13.632], [7.529, 6.416, 17.015], [2.142, 3.226, 16.36], [10.118, 4.889, 23.283], [8.313, 1.004, 21.44], [8.156, 4.862, 19.544], [2.766, 8.229, 15.647], [1.369, 0.754, 23.576], [6.618, 8.662, 24.673], [3.114, 3.416, 24.676], [6.618, 10.136, 23.284], [6.374, 3.664, 19.291], [10.318, 2.397, 20.984], [6.617, 2.164, 23.091], [10.47, 0.946, 15.55], [4.874, 8.752, 20.962], [4.866, 2.119, 25.048], [1.368, 2.124, 25.049], [4.923, 1.059, 21.392], [6.601, 2.357, 20.984], [10.117, 3.418, 24.676], [3.119, 10.139, 23.29], [10.052, 7.542, 20.916], [6.614, 3.414, 24.675], [9.922, 5.956, 19.354], [1.368, 7.372, 25.049], [10.121, 8.667, 24.678], [3.124, 7.694, 20.989], [3.118, 2.166, 23.09], [6.611, 6.185, 19.638], [4.867, 0.752, 23.575], [4.865, 6.001, 23.569], [8.378, 10.3, 19.721], [6.621, 7.412, 23.086], [4.853, 6.285, 21.461], [8.363, 2.119, 25.047], [1.312, 10.175, 19.707], [8.521, 3.477, 20.904], [3.178, 2.451, 21.077], [8.368, 7.369, 25.042], [1.367, 6.006, 23.573], [6.65, 7.674, 20.962], [1.364, 4.566, 25.102], [1.473, 3.609, 21.319], [1.34, 0.984, 21.431], [3.252, 3.649, 19.209], [4.866, 4.56, 25.097], [2.898, 2.104, 17.834], [1.524, 0.517, 17.671], [10.124, 2.168, 23.092], [3.118, 8.665, 24.676], [1.365, 5.782, 17.754], [7.374, 2.145, 14.912], [10.101, 0.965, 19.554], [6.838, 8.96, 19.028], [8.366, 4.562, 25.098], [0.637, 3.174, 19.04], [10.12, 10.139, 23.289], [8.396, 6.264, 21.422], [10.1, 3.709, 15.758], [6.617, 4.886, 23.284], [1.384, 4.977, 19.64], [8.39, 0.396, 17.579], [4.869, 7.367, 25.042], [3.116, 7.416, 23.089], [10.128, 7.418, 23.09], [10.125, 8.943, 19.345], [8.366, 6.001, 23.571], [1.241, 6.262, 21.331], [3.114, 4.888, 23.287], [8.367, 0.751, 23.576], [4.87, 9.809, 25.1], [8.366, 9.811, 25.101], [1.37, 9.814, 25.106], [4.89, 5.035, 19.797], [7.496, 5.508, 13.145], [1.402, 8.778, 21.186], [3.034, 7.031, 17.513], [10.082, 1.97, 17.448], [2.932, 8.807, 19.037], [6.788, 2.3, 17.179], [6.518, 9.53, 15.279], [1.297, 3.234, 13.853], [9.408, 2.086, 14.108], [4.849, 3.602, 21.29], [8.32, 2.223, 12.217], [4.929, 10.304, 19.42], [6.73, 1.112, 19.414], [1.873, 7.009, 13.69], [0.803, 9.564, 15.943], [5.452, 6.565, 15.329], [4.795, 8.5, 14.677], [3.126, 6.184, 19.628], [8.345, 8.796, 21.165], [3.029, 1.031, 19.617], [5.987, 4.127, 13.93], [6.771, 0.482, 13.122], [4.968, 8.301, 10.665], [4.791, 9.852, 12.884], [7.812, 8.834, 16.826], [9.83, 8.041, 16.445], [8.959, 10.38, 13.476], [8.605, 3.732, 17.916], [9.831, 5.863, 16.851], [4.675, 1.416, 17.438]]}, "run_times": ["melt and quench of 2 cells with the learned potential PET-MAD, 64 runs (174 atoms): 2,222 to 5,512 s each on 4 vCPUs (AMD EPYC, Intel Xeon).", "r²SCAN relaxation, 128 runs (174 atoms): 111 to 937 s each on 16 vCPUs (AMD EPYC, Intel Xeon).", "HSE06 single point, 4 runs (174 atoms): 446 to 554 s each on 16 vCPUs (AMD EPYC)."]}